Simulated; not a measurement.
{"formula": "Ba3BiN", "space_group": "P6_3/mmc", "property": "core-level shift in X-ray photoemission", "of": {"line": "Bi 4f", "reference": "bismuth, in space group 166"}, "method": {"name": "r²SCAN without spin–orbit coupling, with a core electron taken out of one atom in a supercell of 60 atoms, and the valence electrons relaxed (ΔSCF). Our own script subtracts the reference crystal's result", "program": "VASP 6.6.1, with our DFT code and pydefect 0.10.1 for a charged supercell's images", "known_error": "In our tests on 31 lines of mostly covalent crystals with a gap and no oxygen or halogen, it missed the measured shifts by 0.3 eV on average, usually too high, and by about 0.9 in diamond, AlN and ZnS, while in ionic oxides most shifts were about 1 eV too high."}, "notes": ["The hole leaves the supercell charged. The screening part includes a correction of +0.17 eV for its periodic images, with the electrons' permittivity of 9.3 to 10.0 that our DFT code gives in r²SCAN.", "Counted from the valence band's top, as the known error's measurements of such crystals are too, a shift tells as much of that top as of the atom's charge. Counted from the Fermi level, as most spectra are, the line would lie higher by up to that top's real distance from the conduction band. The top is r²SCAN's, whose error differs between kinds of state, so a small shift between two crystals with unlike tops may be the functional's.", "If the valence band's top is mainly of the p states of Bi, spin–orbit coupling would raise it, and the shift with it, by tenths of an eV.", "A positive shift is a higher binding energy than the reference's. The initial-state part is from the level's depth in the ground state, and the screening part is positive where the hole is screened less well than in the reference. Satellites, vibrations and surfaces are left out.", "The level's depth is from the crystal's own cell, and the screening part from two runs of the supercell with the same settings, with the hole and without. There the hole's atom is a species of its own, and the others may have softer PAW files.", "The reference was calculated at its measured structure.", "The remaining notes are on the crystal's structure and ground state.", "Without spin–orbit coupling, the gap in r²SCAN+rVV10 of a compound of Pb, Bi or Po can be far wider than the real one, as it is in PbTe and Bi₂Te₃.", "With spin–orbit coupling a gap in r²SCAN+rVV10 is usually too narrow, so it needn't be nearer the real one than the gap without."], "caution": "Some of these results are doubtful; see the notes after them.", "values": {"binding_energy_from_the_valence_band_top_eV": 155.67, "binding_energy_shift_eV": -1.33, "initial_state_part_eV": -1.58, "screening_part_eV": 0.24, "counted_from": "the valence band's top", "reference_counted_from": "the Fermi level"}, "structure": {"cell": {"a": 7.616, "c": 6.668}, "sites": [["Ba", "6h", 0.8413, 0.6826, 0.25], ["Bi", "2c", "1/3", "2/3", 0.25], ["N", "2a", 0, 0, 0]], "relaxed_in": "r²SCAN+rVV10", "starting_structure": "a calculated one from the Materials Project"}, "ground_state": {"method": "r²SCAN+rVV10", "program": "our DFT code", "energy_above_hull_meV_per_atom": 0, "magnetic_order": "none"}, "notes_on_the_results": {"notes": ["In the supercell of the reference, bismuth, the hole raises the Fermi level by 0.3 eV, so these energies may all be too low by up to that much.", "The remaining notes are on the crystal's structure and ground state.", "Learned potentials relaxed some other structures of this formula and put them higher, and DFT didn't calculate them, so one may still be lower."]}, "run_times": {"this_property": ["Our DFT code, r²SCAN DFPT permittivity and Born charges with their ground state (10 atoms, 150 k-points, further k-points of its own for the field's response): 33 s on 16 vCPUs (AMD EPYC).", "pydefect, image-charge correction: 1 s on 4 vCPUs (Intel Xeon).", "Its runs, timed or not, include those on its reference."]}}